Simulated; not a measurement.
{"formula": "ScAlF6", "space_group": "Fm-3m", "property": "Bader charges", "method": {"name": "r²SCAN, with Bader's analysis of the density", "program": "our DFT code", "known_error": "In our tests on over 100 crystals, our DFT code's and VASP's mean charges of an element differed by 0.01 e in the median, and by about 0.3 e at most, in perchlorates, where our DFT code's match a calculation with all the electrons."}, "notes": ["A Bader charge is not an oxidation state: in a salt it's usually smaller, and in an alloy it also counts how the atoms share the space.", "Our own script averages the atoms' charges, and gives any maximum of the density on a bond between two like atoms of a non-metal or metalloid to those atoms.", "The remaining notes are on the crystal's structure and ground state.", "The gap of a halide in r²SCAN is typically 25 to 35% too narrow, by our tests."], "values": {"mean_charges_e": {"Sc": 2.31, "Al": 2.65, "F": -0.83}, "mean_basin_volumes_Å3": {"Sc": 8.1, "Al": 3.0, "F": 15.3}}, "structure": {"cell": {"a": 7.626}, "sites": [["Sc", "4a", 0, 0, 0], ["Al", "4b", 0.5, 0.5, 0.5], ["F", "24e", 0.2636, 0, 0]], "relaxed_in": "r²SCAN", "starting_structure": "a calculated one, made by putting other elements into a structure from the Materials Project or the Crystallography Open Database and relaxing it with the learned potential PET-OMat"}, "ground_state": {"method": "r²SCAN", "program": "our DFT code", "energy_above_hull_meV_per_atom": 0, "magnetic_order": "none"}, "notes_on_the_results": {"notes": ["The basins leave out 7% of the cell, where the density is under 0.001 electrons per bohr³."]}, "run_times": {"this_property": ["Our DFT code, r²SCAN single point with Bader charges (8 atoms, 7×7×7 k-mesh): 4 s on 4 vCPUs (AMD EPYC)."]}}